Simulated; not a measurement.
{"formula": "Zn2Sn2AsP3", "space_group": "C2", "property": "orbital make-up of the electronic states", "method": {"name": "r²SCAN, with Löwdin's projections of the states", "program": "our DFT code", "known_error": "In our tests on 61 crystals, our DFT code and VASP agreed within 0.05 eV on a centre and 1 point on a share nine times in ten, but another choice of orbitals often changes a share by 10 to 60% of itself, and typically moves a centre by 0.1 eV, or by 0.3 for an early metal's d and 0.7 for a metal's p."}, "notes": ["Our DFT code projects the states on free atoms' orbitals, made orthogonal by Löwdin's method, and our own script averages over energy, so counts and shares are approximate.", "A shell's centre is the mean energy of the middle 80% of its filled states, over all its element's atoms, and its marks are the means around their 10% and 90% points. Its count includes its share of the bonds, so a formally empty shell has one too.", "In our tests against measurement (in arXiv:1505.05245 and arXiv:2007.11150), r²SCAN put the d states of Zn and Cd 1.6 to 3.2 eV too high.", "Energies are from the valence-band top, and states are counted down to −17 eV. A shell may have gaps between its marks, so its centre is a mean and needn't be a level. Weight in a distant band can pull a mark far out, and the centre too.", "The shares of the highest filled and the lowest empty state are means over any states that are degenerate with them. Those within 0.3 eV can differ, since a flatter band nearby can outweigh that state.", "The rest of the states lies in shells that aren't named, such as most elements' outer s, or in no orbital, as between the atoms. At the lowest empty state it is so large that the named shells are a poor description. Most metals' empty p shells aren't projected on, so their neighbours' counts and shares take in part of that weight.", "These states are calculated without spin–orbit coupling, which would split Sn 5p."], "caution": "Some of these results are doubtful; see the notes after them.", "structure": {"cell": {"a": 12.779, "b": 5.695, "c": 5.709, "beta": 116.54}, "sites": [["Zn", "4c", 0.1292, 0, 0.8696], ["Sn", "4c", 0.1258, 0.5119, 0.3793], ["As", "2a", 0, 0.2292, 0], ["P", "2b", 0, 0.7795, 0.5], ["P", "4c", 0.2501, 0.258, 0.7694]], "relaxed_in": "r²SCAN", "starting_structure": "a calculated one from the Open Quantum Materials Database"}, "values": {"filled_shells": {"Zn 3d": {"electrons_per_atom": 10.0, "centre_eV": -6.92, "lower_mark_eV": -7.2, "upper_mark_eV": -6.4}, "Sn 5s": {"electrons_per_atom": 1.3, "centre_eV": -8.33, "lower_mark_eV": -12.1, "upper_mark_eV": -5.0}, "Sn 5p": {"electrons_per_atom": 2.2, "centre_eV": null, "lower_mark_eV": null, "upper_mark_eV": -1.8}, "As 4s": {"electrons_per_atom": 1.7, "centre_eV": -10.78, "lower_mark_eV": -12.2, "upper_mark_eV": -5.0}, "As 4p": {"electrons_per_atom": 4.0, "centre_eV": -2.7, "lower_mark_eV": -6.3, "upper_mark_eV": -0.8}, "P 3p": {"electrons_per_atom": 4.1, "centre_eV": -3.01, "lower_mark_eV": -6.6, "upper_mark_eV": -1.0}}, "shares_within_0.3_eV_of_the_valence_band_top_percent": {"P 3p": 61, "As 4p": 25, "Sn 5p": 4, "Zn 3d": 4, "the rest": 5}, "shares_within_0.3_eV_of_the_conduction_band_bottom_percent": {"Sn 5s": 26, "P 3p": 19, "As 4p": 7, "As 4s": 5, "Sn 5p": 3, "the rest": 39}, "shares_of_the_highest_filled_state_percent": {"P 3p": 53, "As 4p": 37, "Zn 3d": 4, "Sn 5p": 2, "the rest": 5}, "shares_of_the_lowest_empty_state_percent": {"Sn 5s": 28, "P 3p": 11, "As 4s": 6, "As 4p": 6, "the rest": 49}}, "ground_state": {"method": "r²SCAN", "program": "our DFT code", "energy_above_hull_meV_per_atom": 3, "magnetic_order": "none"}, "notes_on_the_results": {"notes": ["Part of Sn 5p lies far down, among the s bands, which pull its lower mark down to −11.1 eV, and can pull its centre too, which comes out at −4.78 eV, so neither is given as a value.", "At the conduction-band bottom the band is so light that few k-points lie near it, so the shares within 0.3 eV of it may be off by 10 points.", "The remaining notes are on the crystal's structure and ground state.", "At its size, the gap in r²SCAN is typically 20 to 40% too narrow, by our tests, and can be under half the real one."]}, "run_times": {"this_property": ["Our DFT code, r²SCAN single point with density of states (8 atoms, 6×6×6 k-mesh, 11×11×11 k-mesh for the density of states): 40 s on 16 vCPUs (Intel Xeon)."]}}